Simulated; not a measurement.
{"property": "core-level binding energies and their shifts (XPS)", "surface": "bare monoclinic ZrO₂(-111)", "species": "AlMe2(OiPr) (isopropoxodimethylaluminium), adsorbed whole. Its O is bonded to 1 Zr of the surface; its Al is bonded to 1 O of the surface.", "structure_from": "r²SCAN+rVV10 in our DFT code relaxed it, after a search with a learned potential. It's the lowest structure found in which the adsorbate stays whole, and its reactions, which may lead lower, weren't searched for. In that functional it lies at -3.37 eV from the clean slab and the free adsorbate.", "series": ["Core levels after adsorption of compounds of Al on bare monoclinic ZrO₂(-111), changing the ligands", "Core levels after adsorption of AlMe2(OiPr) on bare oxides, changing the oxide", "Core levels after adsorption of AlMe2(OiPr) on monoclinic ZrO₂(-111), changing how the surface is ended"], "slab": "The slab was cut from the bulk crystal, with 3 trilayers, of which the lowest is held. Its back is bare and relaxed. Here its cell has 73 O, 36 Zr, Al, 5 C and 13 H in all, on 1.33 nm², which makes 0.75 of the added species per nm².", "definition": "A binding energy is the energy that takes one electron out of that atom's core shell, with the other electrons relaxed and the nuclei held, as in the main line of an X-ray photoelectron spectrum (XPS). It counts from the clean face's vacuum level, with the substrate's own lines held where they are on the clean face, as spectra are aligned in practice. A measured spectrum counts from the sample's Fermi level, and so lies several eV lower, so it's the distances between the lines here, the substrate's included, that compare with one. A shift is this line less the other, so that a positive one is a higher binding energy. Its initial-state part is the change in the depth of the shell's Kohn–Sham level without a hole, and its final-state part is the rest, which is negative where the hole is better screened. Satellites, multiplets and vibrations are left out.", "method": "Plane-wave PAW DFT in VASP 6.6.1, in r²SCAN, HSE06 and PBEsol, all on that one structure, with a cutoff of 450 eV, real-space projectors, Gaussian smearing of 0.05 eV, the Γ point, and the Coulomb kernel cut off across the vacuum. The PAW files are O, Zr_sv, Al_GW, C and H. Each energy is the difference of two self-consistent total energies, with and without the hole (ΔSCF). The hole is spherical and has no spin, and the rest of the core is frozen. The runs have no spin. The electron leaves the slab. Our own classical correction turns the thin slab, with a hole in every cell, into a thick solid with one hole. It treats the hole as a charge in a layered dielectric (after Komsa and Pasquarello, Phys. Rev. Lett. 110, 095505, 2013), whose permittivity is the slab's own answer to a field in r²SCAN. With a hole the bands' fillings are held, with few or no empty bands, so VASP's warnings of too few bands and of their order are expected. The energy is minimised until a step gains under 3 meV, or for at most 16 steps (twice, if those still gain over 30), in PBEsol from the ground state's orbitals, and then in each other functional from the last one's. That aims at the state which grows out of the ground state, though where the hole pulls an empty level down, electrons can drift into it. Charges are Bader's, from critic2, and count the hole's own. They're only a rough guide to a shift, since a hole makes its atom's basin swell, and the border between two atoms of one element moves easily. So a species' gain of Bader electrons overstates what the hole draws from the slab, most of all where its atom is bonded to the surface. A bond here is a distance within about 0.4 Å of the sum of two covalent radii.", "scale": "The calculation gives only differences, so each functional is made to match one measured line of each element, which no shift depends on: Al 2p3/2 at 72.7 eV from the Fermi level in aluminium (as given by Preobrajenski et al., 2021), with HSE06 made to match r²SCAN on AlCl3 gas instead; O 1s at 539.9 eV in H2O gas (as given by Ozaki et al., 2016); C 1s at 290.84 eV in CH4 gas (as given by Wang and Chong, 2025); Zr 3d5/2 at 178.8 eV from the Fermi level in zirconium (as given by the X-Ray Data Booklet), with HSE06 made to match r²SCAN on ZrCl4 gas instead. ", "known_errors": "Our lab check was on OH, water and small molecules on oxides, half of them on TiO₂. r²SCAN missed 14 measured shifts between two lines of one element in one sample by 0.30 eV on average, or 11% of their mean size (HSE06 by 0.31 eV and PBEsol by 0.29 eV), and by 1.1 at most, and had the right sign in 14 of the 14 of 0.2 eV or more. It missed 4 distances between lines of unlike elements by 0.34 eV on average, or 0.16% (HSE06 by 0.26 eV and PBEsol by 0.53 eV), and by 0.5 at most. That met our own marks. It had no case like this one, with such a species on this sort of substrate, so these values' errors may be larger. A transition metal's own line in a compound is less sure: r²SCAN missed 6 measured shifts of Ti, Cr, Fe and Co between gases by 0.45 eV on average, or 18% (HSE06 by 0.30 eV). The scale of Al and Zr is set in a metallic crystal, and carries over to other materials less well. On such scales r²SCAN's binding energies of gases were off from measurements by -0.1 to +0.1 eV for Sn, -1.2 to -0.3 eV for Ti, -1.1 to -0.3 eV for Cr, +0.3 to +0.4 eV for Fe and +0.2 to +0.9 eV for Co (at most 0.3%), and no other element was tested. A distance between such a line and another element's has that error too, and shifts between like compounds should be surer. On the molecules by which we chose the PAW files, r²SCAN's shifts differed on average from those of all-electron PySCF, whose whole core relaxes, by 0.15 eV for Al (6%; 6 molecules; 0.09 eV in the final-state part alone), 0.03 eV for O (2%; 8 molecules; 0.05 eV in the final-state part alone), 0.05 eV for C (1%; 10 molecules; 0.03 eV in the final-state part alone) and 0.05 eV for Zr (2%; 4 molecules; 0.05 eV in the final-state part alone). In tests on a few insulators and semiconductors, a line moved by 0.03 eV on average and 0.16 at most with the holes twice as far apart, at the same coverage (21 holes, in PBEsol); by 0.03 eV on average and 0.10 at most with a thicker slab (9 holes, in PBEsol); by 0.01 eV on average and 0.08 at most with a finer k-mesh (15 holes, in PBEsol); by 0.03 eV on average and 0.13 at most with a cutoff of 600 eV and exact projectors (9 holes, in r²SCAN). Between our thin slabs of one compound, the distance of the substrate's own lines from each other varies by up to about 0.4 eV (0.7 in SrTiO₃). No shift of a surface species from a free molecule was checked against measurements, and such a one also has the error of the face's vacuum level. The lines are for this coverage, and include the field of the species in the other cells. In three PBEsol tests outside metals, a quarter of the coverage moved a line by 0.14 to 0.37 eV, or 14 to 27% of the species' change to the vacuum level. A line also depends on its structure: bonds 0.02 Å shorter moved one molecule's Hf 4f by 0.22 eV.", "substrate": {"about": "Its own lines are of a hole on one atom near the clean slab's middle, which is only 4 Å under its outermost atoms, moved by their initial-state shifts to the mean of that element's atoms there.", "binding_energy_eV": {"Zr 3d5/2": {"r²SCAN": 186.73, "HSE06": 186.76, "PBEsol": 186.43}, "O 1s": {"r²SCAN": 535.15, "HSE06": 535.18, "PBEsol": 535.34}}, "standard_deviation_of_those_atoms'_levels_in_r²SCAN_eV": {"Zr": 0.09, "O": 0.29}, "electronic_permittivity_in_the_slab's_middle_in_r²SCAN": 4.9, "change_of_the_vacuum_level_from_the_clean_face's_in_r²SCAN_eV": -0.37}, "lines": [{"line": "Al 2p3/2", "atom": "Al1", "which_is": "Al in AlMe2(OiPr), bonded to O and 2 C, and to O of the surface", "atoms_like_it_with_itself": 1, "bond_lengths_ang": {"O": [1.83], "C": [1.97, 1.98], "surface O": [1.81]}, "height_over_the_clean_face's_outermost_heavy_atom_ang": 1.3, "binding_energy_eV": {"r²SCAN": 78.3, "HSE06": 78.26, "PBEsol": 78.2}, "shifts": [{"from": "free AlMe2(OiPr)'s Al bonded to O and 2 C", "eV": {"r²SCAN": -1.13, "HSE06": -1.17, "PBEsol": -1.18}, "initial-state_part_in_r²SCAN_eV": 0.23, "final-state_part_in_r²SCAN_eV": -1.36}], "in_r²SCAN": {"bader_charge_without_and_with_the_hole_e": [2.36, 2.57], "species'_gain_of_bader_electrons_with_the_hole": 0.21, "correction_for_the_hole's_images_already_included_eV": 2.56}}, {"line": "O 1s", "atom": "O2", "which_is": "O in AlMe2(OiPr), bonded to C and Al, and to Zr of the surface", "atoms_like_it_with_itself": 1, "bond_lengths_ang": {"C": [1.44], "Al": [1.83], "surface Zr": [2.18]}, "height_over_the_clean_face's_outermost_heavy_atom_ang": 0.9, "binding_energy_eV": {"r²SCAN": 536.87, "HSE06": 536.86, "PBEsol": 536.96}, "shifts": [{"from": "the substrate's own line", "eV": {"r²SCAN": 1.72, "HSE06": 1.68, "PBEsol": 1.62}, "initial-state_part_in_r²SCAN_eV": 0.76, "final-state_part_in_r²SCAN_eV": 0.96}, {"from": "free AlMe2(OiPr)'s O bonded to C and Al", "eV": {"r²SCAN": 0.07, "HSE06": 0.11, "PBEsol": 0.04}, "initial-state_part_in_r²SCAN_eV": 1.56, "final-state_part_in_r²SCAN_eV": -1.49}], "in_r²SCAN": {"bader_charge_without_and_with_the_hole_e": [-1.36, -0.8], "species'_gain_of_bader_electrons_with_the_hole": 0.18, "correction_for_the_hole's_images_already_included_eV": 2.53}}, {"line": "C 1s", "atom": "C3", "which_is": "C in AlMe2(OiPr), bonded to H, O and 2 C", "atoms_like_it_with_itself": 1, "bond_lengths_ang": {"H": [1.1], "O": [1.44], "C": [1.52, 1.52]}, "height_over_the_clean_face's_outermost_heavy_atom_ang": 1.8, "binding_energy_eV": {"r²SCAN": 291.57, "HSE06": 291.64, "PBEsol": 291.56}, "shifts": [{"from": "free AlMe2(OiPr)'s C bonded to H, O and 2 C", "eV": {"r²SCAN": -0.33, "HSE06": -0.3, "PBEsol": -0.38}, "initial-state_part_in_r²SCAN_eV": 0.89, "final-state_part_in_r²SCAN_eV": -1.22}], "in_r²SCAN": {"bader_charge_without_and_with_the_hole_e": [0.55, -0.57], "species'_gain_of_bader_electrons_with_the_hole": 0.15, "correction_for_the_hole's_images_already_included_eV": 2.65}}, {"line": "C 1s", "atom": "C4", "which_is": "C in AlMe2(OiPr), bonded to 3 H and Al", "atoms_like_it_with_itself": 2, "bond_lengths_ang": {"H": [1.09, 1.1, 1.1], "Al": [1.98]}, "height_over_the_clean_face's_outermost_heavy_atom_ang": 2.1, "binding_energy_eV": {"r²SCAN": 288.56, "HSE06": 288.61, "PBEsol": 288.64}, "shifts": [{"from": "free AlMe2(OiPr)'s C bonded to 3 H and Al", "eV": {"r²SCAN": -1.01, "HSE06": -1.0, "PBEsol": -1.04}, "initial-state_part_in_r²SCAN_eV": 0.3, "final-state_part_in_r²SCAN_eV": -1.31}], "in_r²SCAN": {"bader_charge_without_and_with_the_hole_e": [-0.79, -1.39], "species'_gain_of_bader_electrons_with_the_hole": 0.13, "correction_for_the_hole's_images_already_included_eV": 2.65}}, {"line": "C 1s", "atom": "C5", "which_is": "C in AlMe2(OiPr), bonded to 3 H and C", "atoms_like_it_with_itself": 2, "bond_lengths_ang": {"H": [1.09, 1.09, 1.09], "C": [1.52]}, "height_over_the_clean_face's_outermost_heavy_atom_ang": 2.3, "binding_energy_eV": {"r²SCAN": 289.75, "HSE06": 289.77, "PBEsol": 289.74}, "shifts": [{"from": "free AlMe2(OiPr)'s C bonded to 3 H and C", "eV": {"r²SCAN": -0.54, "HSE06": -0.53, "PBEsol": -0.58}, "initial-state_part_in_r²SCAN_eV": 0.58, "final-state_part_in_r²SCAN_eV": -1.12}], "in_r²SCAN": {"bader_charge_without_and_with_the_hole_e": [-0.01, -1.12], "species'_gain_of_bader_electrons_with_the_hole": 0.11, "range_of_the_like_atoms'_initial-state_shifts_from_this_one_eV": [0.0, 0.17], "correction_for_the_hole's_images_already_included_eV": 2.72}}, {"line": "Zr 3d5/2", "atom": "Zr6", "which_is": "surface Zr bonded to 6 O, and to O of the species", "atoms_like_it_with_itself": 1, "bond_lengths_ang": {"O": [2.04, 2.12, 2.14, 2.14, 2.23, 2.29], "species O": [2.18]}, "height_over_the_clean_face's_outermost_heavy_atom_ang": -1.3, "binding_energy_eV": {"r²SCAN": 186.79, "HSE06": 186.85, "PBEsol": 186.45}, "shifts": [{"from": "the substrate's own line", "eV": {"r²SCAN": 0.06, "HSE06": 0.08, "PBEsol": 0.02}, "initial-state_part_in_r²SCAN_eV": -0.01, "final-state_part_in_r²SCAN_eV": 0.07}], "in_r²SCAN": {"bader_charge_without_and_with_the_hole_e": [2.66, 2.71], "correction_for_the_hole's_images_already_included_eV": 2.26}}, {"line": "O 1s", "atom": "O7", "which_is": "surface O bonded to 3 Zr, and to Al of the species", "atoms_like_it_with_itself": 1, "bond_lengths_ang": {"Zr": [2.24, 2.29, 2.33], "species Al": [1.81]}, "height_over_the_clean_face's_outermost_heavy_atom_ang": -0.5, "binding_energy_eV": {"r²SCAN": 535.59, "HSE06": 535.62, "PBEsol": 535.72}, "shifts": [{"from": "the substrate's own line", "eV": {"r²SCAN": 0.44, "HSE06": 0.45, "PBEsol": 0.38}, "initial-state_part_in_r²SCAN_eV": 0.02, "final-state_part_in_r²SCAN_eV": 0.42}], "in_r²SCAN": {"bader_charge_without_and_with_the_hole_e": [-1.5, -0.9], "correction_for_the_hole's_images_already_included_eV": 2.35}}], "agreement_of_the_functionals": {"shifts_whose_sign_they_agree_on": 6, "shifts_whose_sign_they_disagree_on": 0, "other_shifts_within_0.1_eV_of_zero_in_one_or_more": 2, "their_mean_span": "0.06 eV, or 10% of the shifts' mean size"}, "clean_face's_top_atoms'_binding_energies_in_r²SCAN_eV": ["O bonded to 2 Zr, 0.0 Å deep: 534.21", "Zr bonded to 6 O, 1.4 Å deep: 186.75", "O bonded to 3 Zr, 0.4 Å deep: 534.88", "Zr bonded to 7 O, 1.4 Å deep: 186.50", "O bonded to 4 Zr, 2.1 Å deep: 535.05", "O bonded to 3 Zr, 0.9 Å deep: 534.73", "O bonded to 3 Zr, 2.5 Å deep: 534.99"], "structure": {"about": "In Å, with z along the outward normal. The atoms with lines are numbered, and the rest of the species and the slab's nearest atoms follow.", "cell_ang": [[11.97, 0.0, 0.0], [-4.981, 11.115, 0.0], [0.0, 0.0, 23.0]], "atoms": ["Al1 0.00 0.00 0.00", "O2 -1.76 0.31 -0.40", "C3 -2.87 0.47 0.51", "C4 0.77 1.64 0.79", "C5 -2.94 1.89 1.02", "Zr6 -1.78 0.38 -2.58", "O7 0.31 -0.08 -1.78", "C 0.47 -1.76 0.75", "H 1.42 -2.16 0.36", "H -0.29 -2.53 0.62", "H 0.64 -1.67 1.83", "H 1.83 1.53 1.01", "H 0.25 1.76 1.75", "H 0.63 2.62 0.31", "C -2.75 -0.56 1.62", "H -3.83 2.02 1.64", "H -2.98 2.61 0.20", "H -2.06 2.13 1.63", "H -3.77 0.24 -0.07", "H -2.70 -1.57 1.20", "H -1.86 -0.38 2.23", "H -3.62 -0.50 2.28", "O -3.74 -0.18 -2.44", "O -0.52 1.91 -3.34", "O -1.27 -1.61 -3.17", "O -2.93 2.19 -2.46", "O -2.12 0.29 -4.79", "Zr 0.78 -2.17 -2.42", "Zr 1.42 1.93 -2.15", "O 0.23 3.82 -1.74", "O -2.75 4.65 -1.27", "O 2.95 1.01 -1.28", "O -0.45 -3.70 -1.73", "O -3.42 -2.66 -1.27", "O -6.11 0.06 -1.71", "O 2.80 -1.54 -2.38", "Zr -4.94 1.60 -2.48", "O 2.30 1.11 -3.75", "O 2.01 -3.89 -2.20", "Zr -4.97 -1.84 -2.19", "O 2.68 3.58 -2.20", "O -5.52 3.69 -1.80", "Zr -0.97 -1.55 -5.29", "Zr -1.66 3.84 -2.71", "Zr -0.81 1.89 -5.54", "O 0.80 -2.46 -4.40"]}, "run_times": ["the ground state of a slab in VASP, in PBEsol and then r²SCAN and then HSE06, with its answer to a field (128 atoms): 2,679 s on 16 vCPUs (Intel Xeon).", "a core hole of a slab in VASP, in PBEsol and then r²SCAN and then HSE06, 7 runs (128 atoms): 1,476 to 2,512 s each on 16 vCPUs (AMD EPYC, Intel Xeon)."]}